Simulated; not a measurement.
{"formula": "Cu2ZnSiTeSe3", "space_group": "Cm", "property": "surface energy and band edges", "of": {"face": "(2 0 -1)", "terminations": ["ZnSiSe2, with Cu2Se at 1.96 Å beneath it as cut", "Te, with Cu2Se at 0.12 Å beneath it as cut"]}, "method": {"name": "r²SCAN on a slab", "program": "dft"}, "notes": ["The cut breaks 4.5 Cu–Se (2.40 Å), 2.2 Si–Te (2.52 Å) and 2.2 Zn–Se (2.48 Å) bonds per nm², for the two new faces together.", "The slab's two sides differ, so its energy and stress are their means, and any pair of numbers is in the order of the terminations.", "The slab is bare and stoichiometric. A learned potential (PET-OMat) chose its cut.", "The values leave out spin–orbit coupling.", "The remaining notes are on the crystal's structure and ground state.", "r²SCAN puts Cu's and Ag's filled d levels too high, so such a compound's gap is typically 0.6 to 1.1 eV too narrow, and can close."], "caution": "Some of these results are doubtful; see the notes after them.", "values": {"mean_surface_energy_J_per_m2": null, "ionisation_energy_eV": null, "electron_affinity_eV": null}, "structure": {"cell": {"a": 8.013, "b": 7.932, "c": 6.888, "beta": 124.97}, "sites": [["Cu", "4b", 0, 0.2351, 0], ["Zn", "2a", 0.4957, 0, 0.4789], ["Si", "2a", 0.9779, 0, 0.4797], ["Te", "2a", 0.3614, 0, 0.7488], ["Se", "2a", 0.873, 0, 0.7303], ["Se", "4b", 0.3649, 0.264, 0.2343]], "relaxed_in": "r²SCAN", "starting_structure": "a calculated one from the Open Quantum Materials Database", "slab": {"atoms": 40, "thickness_A": 20.0, "surface_cell": {"a": 6.9, "b": 6.9, "gamma": 109.8}}}, "ground_state": {"method": "r²SCAN", "program": "dft", "energy_above_hull_meV_per_atom": 30, "magnetic_order": "none"}, "notes_on_the_results": {"notes": ["As cut, the slab has an electric field inside, from a polar cut or from charge that passes between its sides, and it wasn't relaxed. Another termination of this face needn't have one. Such a field tilts a slab's levels, and makes its energy depend on its thickness. So its figures are unreliable, and none is given as a value."], "on_the_method": {"known_error": "None applies, since it gives no value."}}, "run_times": {"this_property": ["The learned potential PET-OMat, first guess at the structure, which DFT may not use (8 atoms): 9 s on 4 vCPUs (Intel Xeon).", "The learned potential PET-OMat, screening and relaxations of candidate slabs, 4 runs (at most 128 atoms): from 54 s (1 face) to 3.4 min (14 faces) on 16 vCPUs (AMD EPYC), summing to 6.6 min.", "r²SCAN single point, 20 runs: from 21 s (48 atoms, 6 k-points, cell with vacuum) to 4.6 min (64 atoms, 48 k-points, cell with vacuum) on 16 vCPUs, summing to 29 min.", "r²SCAN single point, 2 runs (8 atoms): 14 s (150 k-points) and 27 s (225 k-points) on 4 vCPUs (AMD EPYC).", "r²SCAN relaxation in a fixed cell, 4 runs (12 k-points, cell with vacuum): from 1.7 min (48 atoms, 6 steps) to 3.2 min (64 atoms, 8 steps) on 16 vCPUs (AMD EPYC), summing to 11 min.", "r²SCAN single point with band energies, 2 runs (64 atoms, 15 k-points, bands at 17 k-points, cell with vacuum): 2.9 to 3.0 min each on 16 vCPUs (AMD EPYC).", "r²SCAN single point with band energies, 2 runs (8 atoms, bands at 1 k-point): 9 s (75 k-points) and 15 s (5×5×5 k-mesh) on 4 vCPUs (AMD EPYC).", "HSE06 single point with band energies (8 atoms, 75 k-points, bands at 3 k-points): 43 s on 16 vCPUs (Intel Xeon).", "HSE06 single point, 2 runs (48 atoms, 6 k-points, cell with vacuum): 3.9 to 4.1 min each on 16 vCPUs (AMD EPYC).", "Together these used 16 vCPU-hours.", "These runs were for 5 cuts of its faces together."]}}